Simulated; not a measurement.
{"formula": "MgB12C2", "space_group": "Imma", "property": "point defect", "of": {"defect": "P on C's site"}, "method": {"name": "DD-RSH-CAM supercell at one k-point, with the atoms held where r²SCAN left them after a search in PBEsol, and corrected for its size", "program": "VASP 6.6.1, with our DFT code for the band gap and the permittivities, and pydefect 0.10.1 for the correction", "known_error": "Seventeen donors' levels were 0.19 eV from measured ones on average, but the six deeper than 0.1 eV were 0.4 off and the worst 1.7."}, "notes": ["Charges from +1 to −1 were calculated, in a supercell of 120 atoms whose images lie 9.7 Å apart. There, at one mean-value k-point, away from Γ, VASP relaxed ten defect structures with PBEsol, and then, with r²SCAN, the best at each charge that the defect held. A relaxation stops, often at its first step in the second functional, once it is predicted to gain under 4 meV more in the first or 8 meV in the second, and that gain is counted. One that runs out of steps may have up to 50 meV left. The size correction (after Kumagai and Oba) uses a static permittivity of 10.1 to 14.4 by axis.", "Only the nearest neighbours are listed, so longer bonds may be left out.", "A shallow level's depth isn't the hybrid's own, since the model takes its mass and permittivity from the study in r²SCAN.", "The remaining notes are on the crystal's structure and ground state.", "The gap in r²SCAN is typically 20 to 30% too narrow, by our tests."], "caution": "Some of these results are doubtful; see the notes after them.", "structure": {"cell": {"a": 5.603, "b": 9.802, "c": 7.916}, "sites": [["Mg", "4e", 0, 0.25, 0.1379], ["B", "8h", 0, 0.0936, 0.6814], ["B", "8h", 0, 0.1671, 0.4794], ["B", "16j", 0.1615, 0.0641, 0.3396], ["B", "16j", 0.2396, 0.085, 0.948], ["C", "8h", 0, 0.1619, 0.871]], "relaxed_in": "r²SCAN", "starting_structure": "a calculated one from the Materials Project"}, "values": {"host_band_gap_eV": 3.07, "stable_charges": [1, 0], "transition_levels": [{"charges": "+1/0", "above_valence_band_eV": 3.02, "below_conduction_band_eV": 0.05, "kind": "shallow donor"}]}, "ground_state": {"method": "r²SCAN", "program": "our DFT code", "energy_above_hull_meV_per_atom": 0, "magnetic_order": "none"}, "notes_on_the_results": {"notes": ["VASP then ran DD-RSH-CAM on two of the defect's structures and on the perfect cell, with the atoms held. Those are the states that were stable in r²SCAN or might become so, and the hybrid hasn't tested any other charge. The valence-band top is the perfect cell's highest level, moved by r²SCAN's step from its k-point to the true top, and the gap of 3.1 eV is DD-RSH-CAM's by our DFT code. DD-RSH-CAM's share of exact exchange falls from 100% at short range to 14% at long range, which is the inverse of the crystal's electronic permittivity, and is half way between at 0.3 Å.", "As the Fermi level rises through the gap, the defect's charge goes from +1 to 0. (+1/0) is shallow: no deeper state of its electron was found, and a hydrogen-like model with a calculated band mass of 0.46 free-electron masses binds it by roughly 0.047 eV. No negative state was found to be stable in the gap.", "Counting from the valence-band top, the study from r²SCAN's energies, in HSE06's gap of 2.9 eV, has (+1/0) shallow, about 0.047 eV from the conduction-band bottom by a hydrogen-like model.", "At a charge of +1, it has 1 C at 1.79 Å and 3 B at 1.83 to 1.87 Å, where C had 3 B at 1.65 Å and 1 C at 1.73 Å.", "In DD-RSH-CAM some of the charge is in a band at a charge of 0, so that state is left out.", "At a charge of −1 the extra electrons spread widely from each of the search's usual starting structures that settled in PBEsol, whose conduction band lies too low. So four distorted starting structures were relaxed again at a k-point where that band lies 0.28 eV higher. None gave a settled structure with those electrons localised in the gap. A DX centre isn't ruled out.", "These further numbers aren't settled. A state at a charge of 0 isn't counted, since some of the charge is in a band. If it is counted, then by DD-RSH-CAM's own states, at +1 and 0, (+1/0) lies 0.16 eV below the conduction-band bottom. The energy of so spread an electron depends on the cell. At its one k-point, the perfect crystal's lowest empty level lies 0.42 eV above the conduction-band bottom, and the electron gains up to 0.26 eV by exchange with itself."]}, "run_times": {"this_property": ["Our DFT code, r²SCAN DFPT permittivity and Born charges with their ground state (30 atoms, 75 k-points, further k-points of its own for the field's response): 19 s on 16 vCPUs (AMD EPYC).", "Our DFT code, RPA@r²SCAN dielectric matrix at one q-point with its ground state (30 atoms, 3 k-points, 907 empty bands, 150 eV screening cutoff): 10 s on 16 vCPUs (AMD EPYC).", "Our DFT code, DD-RSH-CAM single point (30 atoms, 45 k-points): 28 s on 16 vCPUs (Intel Xeon 6975P-C).", "Our DFT code, DD-RSH-CAM's screened stand-in single point with band energies (30 atoms, 45 k-points, bands at 8 k-points): 2.3 min on 16 vCPUs (Intel Xeon).", "Our DFT code, r²SCAN single point (30 atoms, 45 k-points): 6 s on 4 vCPUs (AMD EPYC).", "Our DFT code, HSE06 single point with band energies (30 atoms, 45 k-points, bands at 8 k-points): 70 s on 16 vCPUs (AMD EPYC).", "Our DFT code, r²SCAN single point with band energies (30 atoms, 75 k-points, bands at 4 k-points): 7 s on 4 vCPUs (AMD EPYC).", "Our DFT code, r²SCAN DFPT Γ-point phonons, permittivity and Born charges with their ground state (30 atoms, 75 k-points, further k-points of its own for the field's response): 52 s on 16 vCPUs (AMD EPYC).", "pydefect, finite-size charge corrections, 10 runs: 2 to 4 s each on 4 vCPUs, summing to 25 s.", "Its runs, timed or not, include those on the perfect crystal, and the semilocal search for the defect's structures."]}}